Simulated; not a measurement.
{"formula": "EuMoO4F", "space_group": "P2_1/c", "property": "lattice thermal conductivity", "of": {"temperature_K": 600}, "method": {"name": "the phonons' Boltzmann equation with three-phonon, four-phonon and isotope scattering but none by spins, and wave-like tunnelling between branches, on forces from r²SCAN", "program": "The DFT code, phono3py 4.13 and FourPhonon 1.3, with our own scripts for the force constants", "known_error": "In our test of r²SCAN near 300 K on 7 crystals with such strongly damped phonons, it was typically a factor of 1.4 from the measured value, and mostly too low. None of those was a metal or a magnet, or held hydrogen."}, "notes": ["The crystal is taken as perfectly ordered, and any mixing of its elements on one kind of site, as in a solid solution, would usually lower the conductivity, and greatly if their masses differ widely.", "The conductivity is a mean over directions, for the perfect lattice as it is at 0 K, whether or not that survives to this temperature.", "The force constants were fitted to the forces in 70 randomly displaced supercells, with Born charges found by perturbation theory with PBEsol+U, on the crystal as relaxed in that, with a U of 8.8 eV on Eu and 4.38 eV on Mo.", "The forces are those of the ferromagnetic state that was calculated, at 0 K. Heat that the spins carry is left out, and so is their scattering of phonons. That scattering would lower the lattice's part, above all where the spins are disordered. In our test at 300 K, MnF₂, MnO and MnTe, and NiO and Fe₂O₃ with a U, came out at 0.7 to 1.4 times their measured conductivities, but Cr₂O₃ at 3.4 times.", "The strongest bonds set the cubic forces' share, which says little of a loosely held atom.", "The carriers' medians are weighted by the heat that each mode carries, and that of the free path needn't be the product of the other two. These medians follow whichever modes still carry the heat, so more scattering can raise them.", "Branches are counted from the lowest at each wavevector.", "The phonons' mesh has 189 wavevectors, and a listed mode's share of the heat is that of all its equivalent wavevectors together. The modes nearest Γ also stand for the longer waves that the mesh misses, so their shares, and those of the lowest frequencies, depend on the mesh. The four-phonon rates are sampled at random, so the lifetime and share of a mode that is scattered mostly that way can be far off.", "Tunnelling between branches is in the conductivity, and is left out of the shares of the heat and of the medians.", "The heat capacity and the diffusivity too are the vibrations' alone.", "Wavevectors q are in the reciprocal axes of the conventional cell.", "The remaining notes are on the crystal's structure and ground state.", "r²SCAN puts Eu's filled 4f levels too high, which narrows the gap of a compound of divalent Eu or closes it, and its volume can be 5% too small. It also binds trivalent Eu too weakly, by about 0.6 eV for each Eu atom beyond its usual error, in our test against measurement.", "Beside the open 4f shell of trivalent Ce, Eu or Yb, the gap in r²SCAN usually opens at the 4f levels, and was 4 to 8 times too narrow in our tests on five oxides.", "r²SCAN can choose the wrong magnetic order, or give one to a crystal that really has none."], "caution": "Some of these results are doubtful; see the notes after them.", "values": {"conductivity_W_per_m_K": 1.3, "conductivity_by_axis_W_per_m_K": {"a": 1.3, "b": 1.2, "c": 1.5}, "isotopically_pure_conductivity_W_per_m_K": 1.3, "conductivity_in_100_nm_grains_W_per_m_K": 1.2, "conductivity_by_axis_within_one_100_nm_grain_W_per_m_K": {"a": 1.2, "b": 1.1, "c": 1.3}, "frequency_below_which_heat_is_carried_in_100_nm_grains_cm-1": {"50%": 51, "90%": 754}, "percent_of_heat_by_the_lowest_three_branches_in_100_nm_grains": 53, "lattice_thermal_diffusivity_mm2_per_s": 0.51, "isochoric_heat_capacity_MJ_per_m3_K": 2.62, "heat_carriers": {"median_free_path_nm": 9.6, "median_speed_km_per_s": 2.4, "median_lifetime_ps": 3.4, "percent_of_heat_capacity_that_carries_half_the_heat": 0.57}, "frequency_below_which_heat_is_carried_cm-1": {"50%": 44, "90%": 743}, "percent_of_heat_by_frequency_cm-1": {"0 to 100": 75, "100 to 200": 8, "200 to 300": 2, "300 to 400": 2, "400 to 500": 1, "500 to 600": 0, "600 to 700": 0, "700 to 800": 6, "800 to 900": 4, "over 900": 1}, "percent_of_heat_by_branch": {"1": 21, "2": 24, "3": 14, "4": 7, "5": 8, "6": 1, "7 to 84": 26}, "modes_that_carry_the_most_heat": [{"branch": 1, "at": "q = (0, 1/3, 0)", "equivalent_wavevectors": 2, "frequency_cm-1": 19, "speed_km_per_s": 2.1, "lifetime_ps": 26, "percent_of_heat": 3.4}, {"branch": 3, "at": "q = (1/9, 0, 0)", "equivalent_wavevectors": 2, "frequency_cm-1": 36, "speed_km_per_s": 4.5, "lifetime_ps": 7.8, "percent_of_heat": 3.3}, {"branch": 3, "at": "q = (0, 0, 1/7)", "equivalent_wavevectors": 2, "frequency_cm-1": 38, "speed_km_per_s": 4.9, "lifetime_ps": 6.2, "percent_of_heat": 3.1}, {"branch": 2, "at": "q = (1/9, 1/3, 0)", "equivalent_wavevectors": 4, "frequency_cm-1": 28, "speed_km_per_s": 2.4, "lifetime_ps": 12, "percent_of_heat": 2.9}, {"branch": 2, "at": "q = (1/9, 0, −1/7)", "equivalent_wavevectors": 2, "frequency_cm-1": 22, "speed_km_per_s": 2.7, "lifetime_ps": 17, "percent_of_heat": 2.6}, {"branch": 1, "at": "q = (1/9, 0, −1/7)", "equivalent_wavevectors": 2, "frequency_cm-1": 20, "speed_km_per_s": 2.4, "lifetime_ps": 19, "percent_of_heat": 2.3}, {"branch": 4, "at": "q = (0, 1/3, 0)", "equivalent_wavevectors": 2, "frequency_cm-1": 41, "speed_km_per_s": 3.8, "lifetime_ps": 5.4, "percent_of_heat": 2.2}, {"branch": 3, "at": "q = (1/9, 0, −1/7)", "equivalent_wavevectors": 2, "frequency_cm-1": 43, "speed_km_per_s": 4.7, "lifetime_ps": 4.6, "percent_of_heat": 2.2}], "heat_capacity_weighted_anharmonic_linewidth_percent_of_frequency": 7.5, "that_linewidth_without_four_phonon_scattering_percent": 4.5, "cubic_forces_at_classical_thermal_displacements_percent_of_harmonic": 21, "four_phonon_percent_of_heat_carrying_phonons_scattering": 30, "tunnelling_percent_of_conductivity": 35}, "structure": {"cell": {"a": 5.287, "b": 12.452, "c": 6.737, "beta": 112.89}, "sites": [["Eu", "4e", 0.1373, 0.0541, 0.2982], ["Mo", "4e", 0.424, 0.1423, 0.8699], ["O", "4e", 0.2039, 0.0636, 0.9638], ["O", "4e", 0.2673, 0.6558, 0.411], ["O", "4e", 0.3047, 0.2275, 0.2896], ["O", "4e", 0.4969, 0.071, 0.6648], ["F", "4e", 0.0387, 0.5985, 0.9554]], "relaxed_in": "r²SCAN", "starting_structure": "a calculated one from the Materials Project"}, "ground_state": {"method": "r²SCAN", "program": "dft", "energy_above_hull_meV_per_atom": 0, "magnetic_order": "ferromagnetic", "kind_of_order_is_decided_in_this_method": false}, "notes_on_the_results": {"notes": ["The conductivity would be 36% higher without four-phonon scattering, and unchanged in the relaxation-time approximation.", "Our own correction for the longest sound waves, which phono3py's mesh samples poorly, gives 12% of the conductivity.", "The grains' walls are taken to scatter every phonon. The conductivity in grains includes 0.47 W/(m K) of tunnelling, which was calculated again with the walls' scattering added to the modes' widths. The values by axis within one grain include tunnelling.", "Tunnelling isn't calculated again for the mean values without four-phonon scattering and with one isotope of each element, but is held at 0.47 W/(m K).", "By the fitted force constants, the lowest optical mode at Γ is 44 cm⁻¹, moving the atoms mostly along c, with 50% of its kinetic energy on Eu, 29% on Mo and 15% on O; and the lowest mode of the waves that double the cell, at q = (0, 1/2, 0), is 28 cm⁻¹, moving the atoms mostly along c, with 47% of its kinetic energy on Eu, 29% on Mo and 18% on O. Under 40 cm⁻¹ the fit can be off by tens of cm⁻¹, and can hide a weak instability. A mode can be low because its atoms are heavy, so these shares needn't show which atom is held most loosely.", "At 600 K its phonons are strongly damped. Heat then also shifts their frequencies, which is left out, and can change the value by a third or more.", "A separate calculation of its harmonic spectrum, by frozen waves, found no imaginary mode at its own wavevectors.", "The remaining notes are on the crystal's structure and ground state.", "Its Eu has a moment of about 6 μB, which marks it as trivalent, or nearly so. The real trivalent ion has no moment in its ground state, since its orbital moment, which is left out here, cancels its spin. r²SCAN also puts its one empty majority-spin 4f level at or just above the Fermi level, which closes any real gap or makes it far too narrow.", "The magnetic order is undecided, since the lowest states are too close to rank with confidence.", "The gap depends on the order: in r²SCAN and on the same k-points, another state, with opposed spins and no net moment, has a gap that is 0.09 eV wider."]}, "run_times": {"this_property": ["Drawing of randomly displaced supercells: 4 s on 4 vCPUs (AMD EPYC).", "r²SCAN single point, 74 runs (spin-polarised): from 38 s (84 atoms, 6 k-points) to 3.1 min (140 atoms, 8 k-points) on 16 vCPUs, summing to 2.1 h.", "PBEsol+U single point, 2 runs (28 atoms, 24 k-points, spin-polarised): 24 to 51 s each on 4 vCPUs.", "PBEsol+U single point (28 atoms, 96 k-points, spin-polarised): 39 s on 16 vCPUs (AMD EPYC).", "PBEsol+U search for the lowest filling of the orbitals (28 atoms, 10 k-points, spin-polarised, light settings): 7.0 min on 4 vCPUs (Intel Xeon).", "PBEsol+U relaxation (28 atoms, 24 k-points, spin-polarised, 7 steps): 32 s on 16 vCPUs (AMD EPYC).", "PBEsol+U single point with band energies, 3 runs (28 atoms, 96 k-points, spin-polarised): from 34 s (bands at 19 k-points) to 47 s (bands at 77 k-points) on 16 vCPUs (AMD EPYC), summing to 1.9 min.", "PBEsol+U DFPT permittivity and Born charges with their ground state (28 atoms, 24 k-points, spin-polarised): 9.8 min on 16 vCPUs (AMD EPYC).", "phono3py and FourPhonon, phonon Boltzmann transport with three-phonon scattering and randomly sampled four-phonon processes, after a fit of force constants to given forces (28 atoms, 189 three-phonon q-points): 8.8 min on 16 vCPUs (Intel Xeon).", "Together these used 40 vCPU-hours."]}}